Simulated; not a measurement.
{"title": "SH* → S* + H*, at two bonded surface atoms (Ga–SH and Sb–H) on GaSb(110)", "sort": "decomposition of an adsorbed fragment", "process": "epitaxy on GaSb from the vapour, or its doping, pretreatment or contamination", "equation": "SH* → S* + H*", "surface": "GaSb(110): unreconstructed, and the face of cleavage rather than the usual one of growth. It is clean but for the reacting site. The site is two bonded surface atoms (Ga and Sb), of which the first bears SH and the second H. In the equation, * marks a group on the surface.", "series": [{"series": "decomposition of an adsorbed fragment, as the reaction changes (crystal: GaSb; face: (110); cover of the other sites: none; site: two bonded surface atoms; other atom's group: H)", "what_changes": "the reaction", "here": "SH* → S* + H*, at two bonded surface atoms (Ga–SH and Sb–H)"}, {"series": "decomposition of an adsorbed fragment, as the crystal changes (reaction: SH* → S* + H*; face: (110); cover of the other sites: none; site: two bonded surface atoms; other atom's group: H)", "what_changes": "the crystal", "here": "GaSb, at two bonded surface atoms (Ga–SH and Sb–H)"}], "method": {"slab": "The slab has 5 atomic layers, and was built at the bulk's r²SCAN+rVV10 lattice constants. Its lowest layer is held, as is the underside's ending of H. The top's reconstruction and cover were chosen, and weren't tested against others. For this record DFT relaxed all but the 24 held atoms of the slab's 75 (Ga₃₀Sb₃₀H₁₄S), in a periodic cell of 12.95 by 12.21 Å at 90° (1.58 nm²) that is 25 Å high.", "dft": "Plane-wave PAW DFT in our DFT code, with a cutoff of 510 eV (around which the plane waves fade out), a 2×2 mesh of k-points shifted from Γ by 0.5 and 0.5 of a step, Gaussian smearing of 0.02 eV and a dipole correction. Structures were converged on r²SCAN+rVV10's own forces, to 0.03 eV/Å unless a doubt says otherwise, by our optimiser, in which a learned potential only chooses the next point. Each energy is then a single point with a search for lower electronic states, magnetic ones included. The values in HSE06-D3(BJ), rev-vdW-DF2 and RPBE are such single points on r²SCAN+rVV10's structures, and not those methods' own minima or saddles. RPBE has no dispersion term, so can put a state that dispersion binds, as it does a large adsorbed molecule, far too high.", "search": "Paths were searched with the potential PET-MAD (PET-MAD-S 1.6, learned from r²SCAN without spin), with D3(BJ) added. From 15 choices of reacting atoms it relaxed 101 poses with the bonds half made, tried to climb from 16 of them to saddles, and drove the bonds from 10 other starts, and found 17 paths, repeats included. The choices were of these sorts: the group's H moves to a surface Sb atom that is bonded to its site, and its S atom bonds to a surface Sb atom that is bonded to its site; the group's H moves to a surface Sb atom that is bonded to its site, and its S atom bonds to a surface Ga atom that is two bonds from its site; the group's H moves to a surface Sb atom that is three or more bonds from its site, and its S atom bonds to a surface Sb atom that is bonded to its site; the group's H moves to a surface Sb atom that is three or more bonds from its site, and its S atom bonds to a surface Ga atom that is two bonds from its site; the group's H moves to a surface Ga atom that is two bonds from its site, and its S atom bonds to a surface Sb atom that is bonded to its site. 5 of the lowest paths were then tried in DFT. The record gives one that runs downhill from the gas if there is one, and otherwise the lowest, preferring those without side reactions. Each saddle has a negative curvature in DFT, and was followed down on both sides. A lower path, or another reaction altogether, may exist.", "zero_point_terms": "They are harmonic, from the vibrations of 13 atoms at and around the reacting bonds, with all the others held. Each is for r²SCAN+rVV10's own states, and needn't suit a method whose value is between others.", "warnings": "The optimiser's points go through the program's interface for dynamics, which can warn of a trajectory's energy whenever the search jumps to an unrelated structure. A real change of electronic state at a given structure shows against its single point, and is then listed as a doubt."}, "known_errors": ["This sort of step missed our check against measurements. Against a barrier that we estimated from the measured lifetime of SiH₃ on Si(001) and an assumed prefactor, with zero-point terms added and the lowest of our mechanisms, r²SCAN+rVV10 was 0.34 eV too low (36% of its size). On the same structures the error was 0.34 eV (37%) in HSE06-D3(BJ), 0.53 eV (56%) in rev-vdW-DF2, 0.40 eV (43%) in RPBE.", "In 94 random steps of this kind, a second search with two to four times the tries found a path more than 0.1 eV lower, or one with no barrier, in 6, where barriers averaged 1.0 eV. Six slower ones hadn't ended, and neither search can find a mechanism that wasn't among its routes.", "On our structures, mostly of non-metals, VASP's single points repeated 133 of r²SCAN+rVV10's barriers to 0.008 eV on average (1% of their mean size), and 159 reaction energies to 0.012 eV (1%). A finer k-mesh moved such values by under 0.01 eV on average (under 1%), and by 0.17 eV at most.", "Energies are electronic ones, extrapolated to no smearing, with no zero-point, thermal or entropy terms and no spin–orbit coupling. They hold for this slab and coverage, and the slab's size wasn't varied for this case."], "doubts": ["Some of these results are doubtful; see the notes after them."], "reacting_bonds": {"site_and_mechanism": "the group's H moves to a surface Sb atom that is three or more bonds from its site, and its S atom bonds to a surface Sb atom that is bonded to its site", "bonds_to_form": ["H75–Sb10", "S74–Sb4"], "bonds_to_break": ["S74–H75"], "bonds_free_to_break_or_stay": ["Ga8–Sb4"]}, "outcome": "One saddle was found on the path.", "values": [{"quantity": "barrier", "definition": "The energy of the saddle less that of the surface before the step.", "eV": {"r²SCAN+rVV10": 1.86, "HSE06-D3(BJ)": 1.97, "rev-vdW-DF2": 1.62, "RPBE": 1.66}, "agreement": "The slab's 3 methods with dispersion span 0.35 eV, or 19% of r²SCAN+rVV10's value.", "zero_point_term_to_add_eV": {"r²SCAN+rVV10": -0.05}}, {"quantity": "reverse barrier", "definition": "The energy of the saddle less that of the path's end.", "eV": {"r²SCAN+rVV10": 0.12, "HSE06-D3(BJ)": 0.11, "rev-vdW-DF2": 0.1, "RPBE": 0.15}, "agreement": "The slab's 3 methods with dispersion span 0.02 eV, or 17% of r²SCAN+rVV10's value.", "zero_point_term_to_add_eV": {"r²SCAN+rVV10": -0.01}}, {"quantity": "reaction energy", "definition": "The energy of the path's end less that of the surface before the step. It's negative where the step releases energy. The product is the minimum in which this path ends, and may not be the lowest.", "eV": {"r²SCAN+rVV10": 1.73, "HSE06-D3(BJ)": 1.86, "rev-vdW-DF2": 1.52, "RPBE": 1.5}, "agreement": "The slab's 3 methods with dispersion agree on the sign, and span 0.34 eV, or 20% of r²SCAN+rVV10's value. RPBE, without dispersion, has the same sign as r²SCAN+rVV10.", "zero_point_term_to_add_eV": {"r²SCAN+rVV10": -0.04}}, {"quantity": "reaction energy to the lowest product found", "definition": "The same equation's energy, to the lowest product of a separate search over sites and conformers, which was built by rule and relaxed by DFT. No path to that product was calculated. This case's series take this value. Its route or site, before it relaxed: with the group's S atom in the trough, on three atoms of the surface. In it Ga2 is bonded to H75, Sb10, Sb14 and Sb11; Ga8 is bonded to S74, Sb5 and Sb20; Ga9 is bonded to Sb6, Sb5 and Sb21; Sb11 is bonded to S74, Ga23, Ga3 and Ga2; S74 is bonded to Ga8 and Sb11; H75 is bonded to Ga2.", "eV": {"r²SCAN+rVV10": 0.42, "HSE06-D3(BJ)": 0.48, "rev-vdW-DF2": 0.34, "RPBE": 0.41}, "agreement": "The slab's 3 methods with dispersion agree on the sign, and span 0.14 eV, or 33% of r²SCAN+rVV10's value. RPBE, without dispersion, has the same sign as r²SCAN+rVV10."}], "rate_constants": {"about": "log₁₀ of rates in s⁻¹ over one saddle at one site, by harmonic transition-state theory. Each takes its method's energies, and r²SCAN+rVV10's quantum vibrations of the atoms that the zero-point terms cover, with those under 50 cm⁻¹ raised to that. The spread is that of the methods with dispersion. It isn't the whole error, since tunnelling, other paths, anharmonic motion and the other atoms' entropy are left out. None is given where a barrier is too low for the theory, or from a molecule that the method binds by under 3kT. They haven't been checked against measurements, and aren't rates of growth or etching.", "tables": [{"of": "From the surface before the step over the saddle.", "rates": [{"celsius": 400, "log10_per_second": {"r²SCAN+rVV10": -1.2, "HSE06-D3(BJ)": -2.1, "rev-vdW-DF2": 0.5, "RPBE": 0.2}, "spread_in_decades": 2.6}, {"celsius": 550, "log10_per_second": {"r²SCAN+rVV10": 1.2, "HSE06-D3(BJ)": 0.6, "rev-vdW-DF2": 2.7, "RPBE": 2.5}, "spread_in_decades": 2.1}, {"celsius": 700, "log10_per_second": {"r²SCAN+rVV10": 3.0, "HSE06-D3(BJ)": 2.4, "rev-vdW-DF2": 4.2, "RPBE": 4.0}, "spread_in_decades": 1.8}]}, {"of": "Backwards from the path's end over the saddle.", "rates": [{"celsius": 400, "log10_per_second": {"r²SCAN+rVV10": 11.6, "HSE06-D3(BJ)": 11.7, "rev-vdW-DF2": 11.8, "RPBE": 11.3}, "spread_in_decades": 0.2}, {"celsius": 550, "log10_per_second": {"r²SCAN+rVV10": 11.7, "HSE06-D3(BJ)": 11.8, "rev-vdW-DF2": 11.9, "RPBE": 11.5}, "spread_in_decades": 0.2}, {"celsius": 700, "log10_per_second": {"r²SCAN+rVV10": 11.9, "HSE06-D3(BJ)": 11.9, "rev-vdW-DF2": 12.0, "RPBE": 11.7}, "spread_in_decades": 0.1}]}]}, "states": {"about": "All of these are r²SCAN+rVV10's, unless a key names another method. An atom's number is its place in the cell, and a bonded neighbour is any atom within about 1.3 times the sum of the covalent radii, which at a saddle can be a mere contact. Energies count from the surface before the step, with any arriving gas far away. An imaginary wavenumber is from DFT's curvature along a direction that the optimiser's model gave, so its size is a lower limit. Stiff vibrations are the harmonic ones above 1300 cm⁻¹, of the atoms around the reacting bonds alone. A slab's gap and edges are those of the whole thin slab at its k-points, surface states and underside included, so they aren't the material's own. Those points omit Γ, so they can overstate even the slab's gap, and serve only to compare states. The dipole is the whole cell's, and is positive where its positive end is on top.", "in_order": [{"state": "the surface before the step", "is": "a minimum", "energy_eV": 0.0, "lengths_Å": {"H75–Sb10": 5.29, "S74–Sb4": 3.99, "S74–H75": 1.35, "Ga8–Sb4": 2.75}, "stiff_vibrations_per_cm": [1928, 2667], "bonded_neighbours_Å": {"Sb4": "H73 1.71, Ga7 2.64, Ga16 2.66, Ga8 2.75", "Ga8": "S74 2.26, Sb5 2.63, Sb20 2.65, Sb4 2.75", "Sb10": "Ga1 2.62, Ga2 2.63, Ga22 2.67", "S74": "H75 1.35, Ga8 2.26", "H75": "S74 1.35"}, "bader_charges_e": {"Sb4": 0.03, "Ga8": 0.63, "Sb10": -0.25, "S74": -0.45, "H75": -0.04}, "gap_eV": {"r²SCAN+rVV10": 1.37, "HSE06-D3(BJ)": 1.73}, "band_edges_from_the_vacuum_eV": {"r²SCAN+rVV10": {"highest_filled": -5.12, "lowest_empty": -3.75}, "HSE06-D3(BJ)": {"highest_filled": -5.28, "lowest_empty": -3.55}}, "dipole_e_Å": -0.03}, {"state": "the path's start", "is": "a minimum", "energy_eV": -0.02, "lengths_Å": {"H75–Sb10": 2.99, "S74–Sb4": 4.03, "S74–H75": 1.35, "Ga8–Sb4": 2.75}}, {"state": "the saddle", "is": "a saddle", "energy_eV": 1.86, "lengths_Å": {"H75–Sb10": 1.7, "S74–Sb4": 2.76, "S74–H75": 3.05, "Ga8–Sb4": 2.71}, "angles_deg": {"S74–H75–Sb10": 139, "H75–S74–Sb4": 105, "Ga8–Sb4–S74": 47}, "imaginary_wavenumber_per_cm": 43, "stiff_vibrations_per_cm": [1929, 1930], "bonded_neighbours_Å": {"Sb4": "H73 1.71, Ga7 2.60, Ga8 2.71, Ga16 2.84, S74 2.76", "Ga8": "S74 2.20, Sb5 2.63, Sb20 2.67, Sb4 2.71", "Sb10": "H75 1.70, Ga1 2.67, Ga2 2.67, Ga22 2.68", "S74": "Ga8 2.20, Sb4 2.76", "H75": "Sb10 1.70"}, "bader_charges_e": {"Sb4": 0.36, "Ga8": 0.65, "Sb10": -0.02, "S74": -0.87, "H75": -0.22}, "gap_eV": {"r²SCAN+rVV10": 0.96, "HSE06-D3(BJ)": 1.26}, "dipole_e_Å": -0.19}, {"state": "the path's end", "is": "a minimum", "energy_eV": 1.73, "lengths_Å": {"H75–Sb10": 1.7, "S74–Sb4": 2.47, "S74–H75": 3.1, "Ga8–Sb4": 2.64}, "stiff_vibrations_per_cm": [1905, 1953], "bonded_neighbours_Å": {"Sb4": "H73 1.71, S74 2.47, Ga8 2.64, Ga7 2.66", "Ga8": "S74 2.29, Sb5 2.61, Sb4 2.64, Sb20 2.65", "Sb10": "H75 1.70, Ga1 2.66, Ga2 2.68, Ga22 2.68", "S74": "Ga8 2.29, Sb4 2.47", "H75": "Sb10 1.70"}, "bader_charges_e": {"Sb4": 0.42, "Ga8": 0.57, "Sb10": -0.02, "S74": -0.82, "H75": -0.23}, "gap_eV": {"r²SCAN+rVV10": 1.24, "HSE06-D3(BJ)": 1.57}, "dipole_e_Å": -0.08, "other_bonds_since_the_reactants": "Ga7–Ga16 formed, and Sb4–Ga16 parted"}]}, "structures": {"about": "Positions in Å of the reacting groups and the atoms that hold them, with the vacuum along +z. The slab is periodic in its plane, so two bonded atoms may be printed a cell apart. The minima and saddles are r²SCAN+rVV10's.", "the path's start": "Ga1 -0.01 11.66 15.52; Ga2 4.34 11.66 15.54; Sb4 2.22 4.61 15.87; Sb5 6.48 4.23 16.32; Ga7 -0.18 5.64 15.52; Ga8 4.57 6.02 16.07; Sb10 2.16 10.40 16.28; Ga16 2.17 2.93 13.81; Sb20 4.34 7.51 13.89; Ga22 2.21 9.08 13.95; H73 2.01 3.52 17.16; S74 4.47 7.21 17.97; H75 3.50 8.05 17.55", "the saddle": "Ga1 -0.27 11.72 15.51; Ga2 4.53 11.84 15.50; Sb4 2.45 5.02 16.28; Sb5 6.62 4.30 16.35; Ga7 0.02 5.54 15.54; Ga8 4.87 6.25 16.18; Sb10 2.16 10.67 15.88; Ga16 1.93 3.21 14.16; Sb20 4.42 7.51 13.88; Ga22 2.23 8.98 13.80; H73 2.21 3.86 17.51; S74 3.65 6.94 17.87; H75 2.23 9.55 17.15", "the path's end": "Ga1 -0.27 11.74 15.50; Ga2 4.50 11.91 15.49; Sb4 2.57 5.24 16.80; Sb5 6.74 4.27 16.36; Ga7 0.33 5.13 15.36; Ga8 4.94 6.14 16.08; Sb10 2.15 10.68 15.84; Ga16 1.74 3.34 14.04; Sb20 4.43 7.49 13.86; Ga22 2.22 8.94 13.80; H73 2.55 4.08 18.05; S74 3.83 7.09 17.83; H75 2.19 9.64 17.18"}, "notes_on_the_results": {"doubts": ["In the lowest product the surface's own Sb4–Ga8 parted too. The equation doesn't show that, and its energy includes it."]}, "run_times": ["relaxations with the learned potential PET-MAD and D3(BJ) (75 atoms): 54 s on 8 vCPUs (AMD EPYC).", "search for the step's paths with the learned potential PET-MAD and D3(BJ) (75 atoms): 1,298 s on 16 vCPUs (Intel Xeon).", "r²SCAN+rVV10 relaxation in our DFT code, with the learned potential PET-MAD choosing the steps, 6 runs (75 atoms): 106 to 302 s each on 16 vCPUs (AMD EPYC, AMD EPYC 9755, Intel Xeon).", "r²SCAN+rVV10 single point in our DFT code, with a search for lower electronic states, 9 runs (75 atoms): 107 to 387 s each on 16 vCPUs (AMD EPYC, AMD EPYC 9755, Intel Xeon).", "r²SCAN+rVV10 search for saddles and their ends in our DFT code, with the learned potential PET-MAD choosing the steps (75 atoms): 6,590 s on 16 vCPUs (AMD EPYC).", "rev-vdW-DF2 single point in our DFT code, with a search for lower electronic states, 2 runs (75 atoms): 117 to 191 s each on 16 vCPUs (AMD EPYC 9755, Intel Xeon).", "RPBE single point in our DFT code, with a search for lower electronic states, 2 runs (75 atoms): 141 to 176 s each on 16 vCPUs (AMD EPYC 9755, Intel Xeon).", "HSE06-D3(BJ) single point in our DFT code, with a search for lower electronic states (75 atoms): 29 s on one H100.", "rev-vdW-DF2 single points on 2 structures in our DFT code, with a search for lower electronic states (75 atoms): 573 s on 16 vCPUs (Intel Xeon).", "RPBE single points on 2 structures in our DFT code, with a search for lower electronic states (75 atoms): 321 s on 16 vCPUs (Intel Xeon).", "HSE06-D3(BJ) single points on 2 structures in our DFT code, with a search for lower electronic states (75 atoms): 46 s on one H100.", "r²SCAN+rVV10 force constants by finite differences in our DFT code, 3 runs (75 atoms): 1,925 to 2,756 s each on 16 vCPUs (Intel Xeon).", "search for the lowest product with the learned potential PET-MAD and D3(BJ) (75 atoms): 281 s on 16 vCPUs (AMD EPYC).", "HSE06-D3(BJ) single point in our DFT code, with a search for lower electronic states (75 atoms): 1,554 s on 16 vCPUs (AMD EPYC 9755).", "ωB97M-V single point in our DFT code, with a search for lower electronic states (75 atoms): 6,278 s on 16 vCPUs (AMD EPYC 9755)."]}